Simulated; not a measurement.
{"formula": "C2H5KN3O4PS", "space_group": "P-1", "property": "effective masses", "method": {"name": "r²SCAN+rVV10 without spin–orbit coupling or phonons, as the bare bands' conductivity masses, averaged over each edge's carriers at 300 K", "program": "The DFT code and BoltzTraP2 26.3.1"}, "notes": ["A carrier's mass is the harmonic mean over directions.", "The distance to the next band is the least at one k-point, among the states within 0.1 eV of the edge.", "A density-of-states mass gives the effective density of states at 300 K, and can lie under the conductivity mass where a band isn't parabolic.", "Values are capped at 50 mₑ. A heavier mass is only rough, and the interpolation's noise can make it far too light.", "Coordinates of k are in the reciprocal axes of the conventional cell.", "The remaining notes are on the crystal's structure and ground state.", "The gap in r²SCAN+rVV10 is typically 20 to 30% too narrow, by our tests."], "caution": "Some of these results are doubtful; see the notes after them.", "structure": {"cell": {"a": 5.978, "b": 6.793, "c": 10.458, "alpha": 87.25, "beta": 78, "gamma": 77.06}, "sites": [["K", "2i", 0.0198, 0.1759, 0.1774], ["C", "2i", 0.2878, 0.498, 0.3558], ["C", "2i", 0.3309, 0.7847, 0.4787], ["P", "2i", 0.4289, 0.2651, 0.769], ["O", "2i", 0.19, 0.355, 0.3599], ["O", "2i", 0.259, 0.8829, 0.5814], ["O", "2i", 0.3878, 0.7945, 0.9157], ["O", "2i", 0.4078, 0.8861, 0.1632], ["N", "2i", 0.2163, 0.6408, 0.4538], ["N", "2i", 0.4698, 0.5202, 0.2588], ["N", "2i", 0.4767, 0.1942, 0.6109], ["H", "2i", 0.067, 0.6329, 0.5226], ["H", "2i", 0.3845, 0.8009, 0.0094], ["H", "2i", 0.3932, 0.0842, 0.5918], ["H", "2i", 0.4568, 0.9093, 0.8811], ["H", "2i", 0.4846, 0.5895, 0.8133], ["S", "2i", 0.0966, 0.3173, 0.8498]], "relaxed_in": "r²SCAN+rVV10", "starting_structure": "a calculated one from the Materials Project"}, "values": {"electron_mass_mₑ": 4.8, "electron_masses_by_direction_mₑ": {"at 12° from b": 2.1, "at 13° from [1−11]": 11, "at 25° from the normal to the bc plane": 16}, "electron_density_of_states_mass_mₑ": 5.5, "effective_density_of_conduction_states_at_300_K_per_cm3": 3.3e+20, "conduction_bottom_at": "zone-boundary point k = (0.5, 0, 0.5)", "distance_to_the_next_conduction_band_eV": 0.34, "hole_mass_mₑ": 27, "hole_masses_by_direction_mₑ": {"at 26° from the normal to the bc plane": 16, "at 3° from [101]": 29, "at 3° from the normal to the ac plane": "over 50"}, "hole_density_of_states_mass_mₑ": 17, "effective_density_of_valence_states_at_300_K_per_cm3": 1.7e+21, "valence_top_at": "near k = (0.12, −0.03, 0.21)", "distance_to_the_next_valence_band_eV": 0.0}, "ground_state": {"method": "r²SCAN+rVV10", "program": "dft", "energy_above_hull_meV_per_atom": 83, "magnetic_order": "none"}, "notes_on_the_results": {"notes": ["Holes, whose edge lies at a point near k = (0.12, −0.03, 0.21): 16.0 mₑ at 26° from the normal to the bc plane, 28.8 at 3° from [101] and 82 at 3° from the normal to the ac plane, with a harmonic mean of 27.4. Their density-of-states mass, with all bands and valleys, is 16.6 mₑ. At the edge's own wavevector, the next band lies 0.07 eV lower. Among the states within 0.1 eV of the edge, that vertical distance falls to zero."], "on_the_method": {"known_error": "We have no test on bands as narrow as its electrons' and holes', whose masses depend strongly on the functional, and whose real carriers often hop as small polarons."}}, "run_times": {"this_property": ["r²SCAN+rVV10 single point with band energies, 5 runs (34 atoms, 30 k-points): from 9 s (bands at 1 k-point) to 50 s (bands at 320 k-points) on 16 vCPUs (AMD EPYC), summing to 2.7 min.", "BoltzTraP2, band interpolation and Boltzmann transport (34 atoms, 5 bands, 334 irreducible k-points): 4 s on 4 vCPUs (AMD EPYC).", "Together these used 43 vCPU-minutes."]}}